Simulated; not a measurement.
{"series": "Capture at the levels of Pt_Zn in wurtzite ZnO", "what_changes": "the charge", "about": "These values are gathered from the members' own records, and the series may have further members that aren't given here. A pair of members is compared in the methods that have both. The methods disagree on it if two put it in opposite orders, each by more than any stated margin, and it's otherwise too close to tell if one is within that margin. Signs are counted likewise. A percentage is null where the mean size is within the margin. Agreement between methods doesn't show that they're right.", "quantities": [{"quantity": "the level above the valence band, in eV", "methods_and_checks": ["DFT, in supercells of 120 to 224 sites, with the screened hybrid HSE06, r²SCAN with 1/ε∞ of exact exchange (DD-r²SCAN), the middle-range hybrid HISS and plain r²SCAN. Each has its own band edges and its own curves, along the line between the two charges' minima. A small v is a vacancy. HSE06's levels passed their lab check, missing 55 measured ones, mostly in Si, Ge and GaN, by 0.13 eV on average (10% of the gap), while HISS's and r²SCAN's failed it. HSE06's differences within a host missed by 0.14 eV, nearly their own mean size, its only three in oxides were about 0.4 eV too shallow, and no gate oxide or silicon nitride was checked."], "members": [{"member": "(+2/+1)", "note": "Its own record has further notes. It's outside the gap in r²SCAN.", "HSE06": 0.73, "DD-r²SCAN": 1.08, "HISS": 1.06, "r²SCAN": 0.0}, {"member": "(+1/0)", "note": "Its own record has further notes.", "HSE06": 1.83, "DD-r²SCAN": 2.25, "HISS": 2.31, "r²SCAN": 0.99}], "agreement": {"margin": 0.03, "all methods": {"on_each_member's_sign": {"disagree": 0}, "on_each_pair's_order": {"disagree": 0}}, "DD-r²SCAN against HSE06": {"on_each_member's_sign": {"agree": 2, "disagree": 0}, "on_each_pair's_order": {"disagree": 0}, "mean_difference": 0.385, "mean_absolute_difference_as_percent_of_the_mean_size": 30.1, "mean_absolute_difference_in_changes_between_members_as_percent_of_their_mean_size": 6.4}, "HISS against HSE06": {"on_each_member's_sign": {"agree": 2, "disagree": 0}, "on_each_pair's_order": {"disagree": 0}, "mean_difference": 0.405, "mean_absolute_difference_as_percent_of_the_mean_size": 31.6, "mean_absolute_difference_in_changes_between_members_as_percent_of_their_mean_size": 13.6}, "r²SCAN against HSE06": {"on_each_member's_sign": {"disagree": 0}, "on_each_pair's_order": {"disagree": 0}, "mean_difference": -0.785, "mean_absolute_difference_as_percent_of_the_mean_size": 61.3, "mean_absolute_difference_in_changes_between_members_as_percent_of_their_mean_size": 10.0}}}, {"quantity": "the mean of the two charges' relaxation energies, in eV", "methods_and_checks": ["DFT, in supercells of 120 to 224 sites, with the screened hybrid HSE06, r²SCAN with 1/ε∞ of exact exchange (DD-r²SCAN), the middle-range hybrid HISS and plain r²SCAN. Each has its own band edges and its own curves, along the line between the two charges' minima. A small v is a vacancy. These missed their lab check: 20 in HSE06, mostly in GaN, were too large by 0.17 eV on average (53% of their mean), as an offset and not a factor, though changes within a host were good to 28%."], "members": [{"member": "(+2/+1)", "note": "Its own record has further notes. r²SCAN's rests on an extended curve.", "HSE06": 0.93, "DD-r²SCAN": 0.96, "HISS": 1.02, "r²SCAN": 0.67}, {"member": "(+1/0)", "note": "Its own record has further notes.", "HSE06": 1.04, "DD-r²SCAN": 1.1, "HISS": 1.19, "r²SCAN": 0.82}], "agreement": {"margin": 0.03, "all methods": {"on_each_member's_sign": {"agree": 2, "disagree": 0}, "on_each_pair's_order": {"disagree": 0}}, "DD-r²SCAN against HSE06": {"on_each_member's_sign": {"agree": 2, "disagree": 0}, "on_each_pair's_order": {"disagree": 0}, "mean_difference": 0.045, "mean_absolute_difference_as_percent_of_the_mean_size": 4.6, "mean_absolute_difference_in_changes_between_members_as_percent_of_their_mean_size": 27.3}, "HISS against HSE06": {"on_each_member's_sign": {"agree": 2, "disagree": 0}, "on_each_pair's_order": {"disagree": 0}, "mean_difference": 0.12, "mean_absolute_difference_as_percent_of_the_mean_size": 12.2, "mean_absolute_difference_in_changes_between_members_as_percent_of_their_mean_size": 54.5}, "r²SCAN against HSE06": {"on_each_member's_sign": {"agree": 2, "disagree": 0}, "on_each_pair's_order": {"disagree": 0}, "mean_difference": -0.24, "mean_absolute_difference_as_percent_of_the_mean_size": 24.4, "mean_absolute_difference_in_changes_between_members_as_percent_of_their_mean_size": 36.4}}}, {"quantity": "the classical barrier to capturing a hole, in eV, where the level is in the gap and the curves give one under 2.5", "methods_and_checks": ["DFT, in supercells of 120 to 224 sites, with the screened hybrid HSE06, r²SCAN with 1/ε∞ of exact exchange (DD-r²SCAN), the middle-range hybrid HISS and plain r²SCAN. Each has its own band edges and its own curves, along the line between the two charges' minima. A small v is a vacancy. These missed their lab check: half of 16 in HSE06 were 0.12 to 2.3 eV where the measured activation energy is under 0.09, so a high one doesn't show that the real capture is slow."], "members": [{"member": "(+2/+1)", "note": "Its own record has further notes.", "HSE06": 0.0, "DD-r²SCAN": 0.02, "HISS": 0.01}, {"member": "(+1/0)", "note": "Its own record has further notes. HSE06's, DD-r²SCAN's, HISS's and r²SCAN's rest on an extended curve.", "r²SCAN": 0.01}]}]}